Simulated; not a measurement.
{"formula": "K6CoSe4", "space_group": "P6_3mc", "property": "infrared spectrum", "method": {"name": "r²SCAN+rVV10, from the harmonic vibrations at Γ and the Born charges, with those charges from Berry phases, and with the electronic permittivity in HSE06", "program": "dft", "known_error": "In our tests of r²SCAN on 200 measured infrared and Raman lines of 41 crystals, half of the frequencies were within 1.6% and nine in ten within 7%, soft ones worst, but no intensity was compared with a measurement; none of those tests was on a magnet."}, "notes": ["In our tests HSE06's electronic permittivity was 5% below the measured one in MnO, and 7 to 25% below PBEsol+U's in four oxides.", "By symmetry, the optical modes are 11E2, seen in Raman spectra alone; 7A1 + 10E1, seen in both Raman and infrared spectra; and 3A2 + 8B1 + 3B2, seen in neither.", "Only a few kinds of bond are examined in naming a mode's motion, so it may also stretch others.", "The lines are at their harmonic, transverse frequencies. Stability away from Γ wasn't calculated. Intensities are areas, averaged over directions and for a mole of the formula as it's written. A relative one has the largest as 100, and is null where symmetry forbids the line. Brackets give the direction of the field that is absorbed. Only the main shares of the kinetic energy are given.", "The remaining notes are on the crystal's structure and ground state.", "Without a U, the gap in r²SCAN+rVV10 of a compound with moments on an open d shell can be several times too narrow.", "r²SCAN+rVV10 can choose the wrong magnetic order, or give one to a crystal that really has none."], "caution": "Some of these results are doubtful; see the notes after them.", "values": {"infrared_active_lines": 17, "strongest_line_cm-1": 146, "its_intensity_km_per_mol": 168, "total_intensity_km_per_mol": 1142, "highest_polar_longitudinal_frequency_cm-1": 217, "lines": [{"frequency_cm-1": 54, "symmetry": "E2", "relative_intensity": null, "raman_active": true, "kinetic_energy": "Se 52%, K 45%"}, {"frequency_cm-1": 63, "symmetry": "E1 (⊥ c)", "relative_intensity": 0, "raman_active": true, "kinetic_energy": "K 55%, Se 44%"}, {"frequency_cm-1": 66, "symmetry": "E2", "relative_intensity": null, "raman_active": true, "kinetic_energy": "Se 64%, K 23%"}, {"frequency_cm-1": 67, "symmetry": "B1", "relative_intensity": null, "raman_active": false, "kinetic_energy": "Se 59%, Co 24%, K 17%", "motion": "shifts CoSe₄ groups"}, {"frequency_cm-1": 75, "symmetry": "B2", "relative_intensity": null, "raman_active": false, "kinetic_energy": "Se 77%, K 23%", "motion": "turns CoSe₄ groups"}, {"frequency_cm-1": 76, "symmetry": "A2", "relative_intensity": null, "raman_active": false, "kinetic_energy": "Se 79%, K 21%", "motion": "turns CoSe₄ groups"}, {"frequency_cm-1": 78, "symmetry": "E2", "relative_intensity": null, "raman_active": true, "kinetic_energy": "K 58%, Se 37%"}, {"frequency_cm-1": 80, "symmetry": "E1 (⊥ c)", "relative_intensity": 1, "raman_active": true, "kinetic_energy": "K 56%, Se 41%"}, {"frequency_cm-1": 92, "symmetry": "E2", "relative_intensity": null, "raman_active": true, "kinetic_energy": "K 61%, Se 37%"}, {"frequency_cm-1": 93, "symmetry": "A1 (∥ c)", "relative_intensity": 44, "raman_active": true, "kinetic_energy": "K 68%, Se 16%, Co 16%"}, {"frequency_cm-1": 94, "symmetry": "E2", "relative_intensity": null, "raman_active": true, "kinetic_energy": "K 90%"}, {"frequency_cm-1": 97, "symmetry": "B1", "relative_intensity": null, "raman_active": false, "kinetic_energy": "K 88%"}, {"frequency_cm-1": 100, "symmetry": "E1 (⊥ c)", "relative_intensity": 14, "raman_active": true, "kinetic_energy": "Se 51%, K 45%"}, {"frequency_cm-1": 102, "symmetry": "B2", "relative_intensity": null, "raman_active": false, "kinetic_energy": "K 95%"}, {"frequency_cm-1": 103, "symmetry": "B1", "relative_intensity": null, "raman_active": false, "kinetic_energy": "K 52%, Se 40%"}, {"frequency_cm-1": 105, "symmetry": "E1 (⊥ c)", "relative_intensity": 5, "raman_active": true, "kinetic_energy": "Se 58%, K 41%"}, {"frequency_cm-1": 107, "symmetry": "A1 (∥ c)", "relative_intensity": 7, "raman_active": true, "kinetic_energy": "K 86%"}, {"frequency_cm-1": 108, "symmetry": "A2", "relative_intensity": null, "raman_active": false, "kinetic_energy": "K 100%"}, {"frequency_cm-1": 111, "symmetry": "A1 (∥ c)", "relative_intensity": 6, "raman_active": true, "kinetic_energy": "Se 45%, K 45%"}, {"frequency_cm-1": 112, "symmetry": "E2", "relative_intensity": null, "raman_active": true, "kinetic_energy": "K 87%"}, {"frequency_cm-1": 112, "symmetry": "E1 (⊥ c)", "relative_intensity": 89, "raman_active": true, "kinetic_energy": "K 67%, Se 25%"}, {"frequency_cm-1": 121, "symmetry": "A1 (∥ c)", "relative_intensity": 3, "raman_active": true, "kinetic_energy": "K 95%"}, {"frequency_cm-1": 126, "symmetry": "E2", "relative_intensity": null, "raman_active": true, "kinetic_energy": "K 60%, Se 40%"}, {"frequency_cm-1": 126, "symmetry": "E1 (⊥ c)", "relative_intensity": 0, "raman_active": true, "kinetic_energy": "K 62%, Se 28%"}, {"frequency_cm-1": 127, "symmetry": "E2", "relative_intensity": null, "raman_active": true, "kinetic_energy": "Se 82%, K 18%", "motion": "bends CoSe₄ groups"}, {"frequency_cm-1": 133, "symmetry": "B1", "relative_intensity": null, "raman_active": false, "kinetic_energy": "K 72%, Se 27%"}, {"frequency_cm-1": 135, "symmetry": "E1 (⊥ c)", "relative_intensity": 60, "raman_active": true, "kinetic_energy": "K 77%, Se 22%"}, {"frequency_cm-1": 141, "symmetry": "E1 (⊥ c)", "relative_intensity": 97, "raman_active": true, "kinetic_energy": "K 64%, Se 35%"}, {"frequency_cm-1": 141, "symmetry": "B1", "relative_intensity": null, "raman_active": false, "kinetic_energy": "Se 50%, K 48%"}, {"frequency_cm-1": 146, "symmetry": "A1 (∥ c)", "relative_intensity": 100, "raman_active": true, "kinetic_energy": "K 61%, Se 38%"}, {"frequency_cm-1": 148, "symmetry": "E2", "relative_intensity": null, "raman_active": true, "kinetic_energy": "K 74%, Se 26%"}, {"frequency_cm-1": 148, "symmetry": "B1", "relative_intensity": null, "raman_active": false, "kinetic_energy": "K 94%"}, {"frequency_cm-1": 151, "symmetry": "A2", "relative_intensity": null, "raman_active": false, "kinetic_energy": "K 79%, Se 21%"}, {"frequency_cm-1": 157, "symmetry": "E2", "relative_intensity": null, "raman_active": true, "kinetic_energy": "K 82%"}, {"frequency_cm-1": 163, "symmetry": "A1 (∥ c)", "relative_intensity": 2, "raman_active": true, "kinetic_energy": "Se 96%", "motion": "stretches Co–Se symmetrically"}, {"frequency_cm-1": 164, "symmetry": "B2", "relative_intensity": null, "raman_active": false, "kinetic_energy": "K 83%, Se 17%"}, {"frequency_cm-1": 164, "symmetry": "E1 (⊥ c)", "relative_intensity": 90, "raman_active": true, "kinetic_energy": "K 85%"}, {"frequency_cm-1": 169, "symmetry": "B1", "relative_intensity": null, "raman_active": false, "kinetic_energy": "Se 76%, K 23%", "motion": "stretches Co–Se symmetrically"}, {"frequency_cm-1": 193, "symmetry": "E2", "relative_intensity": null, "raman_active": true, "kinetic_energy": "Co 67%, Se 31%", "motion": "stretches Co–Se antisymmetrically"}, {"frequency_cm-1": 194, "symmetry": "A1 (∥ c)", "relative_intensity": 71, "raman_active": true, "kinetic_energy": "Co 63%, Se 35%", "motion": "stretches Co–Se antisymmetrically"}, {"frequency_cm-1": 198, "symmetry": "B1", "relative_intensity": null, "raman_active": false, "kinetic_energy": "Co 62%, Se 31%", "motion": "stretches Co–Se antisymmetrically"}, {"frequency_cm-1": 203, "symmetry": "E1 (⊥ c)", "relative_intensity": 92, "raman_active": true, "kinetic_energy": "Co 62%, Se 29%", "motion": "stretches Co–Se antisymmetrically"}]}, "structure": {"cell": {"a": 10.106, "c": 7.803}, "sites": [["K", "6c", 0.147, 0.853, 0], ["K", "6c", 0.4736, 0.5264, 0.3174], ["Co", "2b", "1/3", "2/3", 0.7021], ["Se", "2b", "1/3", "2/3", 0.0201], ["Se", "6c", 0.198, 0.802, 0.6028]], "relaxed_in": "r²SCAN+rVV10", "starting_structure": "a calculated one from the Materials Project"}, "ground_state": {"method": "r²SCAN+rVV10", "program": "dft", "energy_above_hull_meV_per_atom": 0, "magnetic_order": "antiferromagnetic"}, "notes_on_the_results": {"notes": ["The second strongest line, at 141 cm⁻¹, is 97% as strong as the strongest, so a small error could make them change places.", "The Born charges, as means over directions and each element's atoms, are 1.03 for K, 1.34 for Co and −1.88 for Se. A line's dipole needn't follow from the mean Born charges, since their principal values run from 0.61 to 1.37 for K and from −2.54 to −1.49 for Se."]}, "run_times": {"this_property": ["r²SCAN+rVV10 finite-difference Γ-point phonons with their ground state (22 atoms, 36 k-points, spin-polarised): 17 min on 16 vCPUs (AMD EPYC).", "r²SCAN+rVV10 single point with Berry-phase polarisation, 17 runs (22 atoms, 36 k-points, spin-polarised): 25 to 64 s each on 16 vCPUs (AMD EPYC), summing to 12 min.", "HSE06 single point (22 atoms, 12 k-points, spin-polarised): 88 s on 16 vCPUs (AMD EPYC).", "HSE06 DFPT permittivity and Born charges with their ground state (22 atoms, 12 k-points, further k-points of its own for the field's response, spin-polarised): 11 min on 32 vCPUs (AMD EPYC).", "Together these used 14 vCPU-hours."]}}